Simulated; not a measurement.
{"film": "amorphous Ga–Zn oxide (Ga:Zn = 5:1)", "defect": "one H in an oxygen vacancy", "series": "Single H atoms in oxygen vacancies in amorphous Ga–Zn oxide (Ga:Zn = 5:1), from site to site", "method": "Plane-wave PAW DFT in our DFT code, at the one k-point (¼, ¼, ¼) and at the film's own fixed lattice. r²SCAN found the structures, with the middle of a smooth cutoff at 330 eV in the searches and then at 540 eV. HSE06, DD-PBE0 and HISS are single points at those structures, at 510 eV. DD-PBE0 has 1/ε∞ = 0.309 of exact exchange, by the film's calculated ε∞, and HISS is a double range-separated hybrid. An even number of electrons was relaxed without spin, and then tested for a lower magnetic state in r²SCAN, but in the hybrids only at saddles with a narrow gap. \"HSE06, relaxed\" is no single point, but has each structure converged again in HSE06. At each charge DFT relaxed starting structures about the site, and for a full shell that stayed there a learned potential proposed more. The lowest form at the site was taken, which needn't be the lowest in the cell. Where hops were searched, it then settled, step by step, into any lower minimum that it reaches with its electrons kept, either over less than 0.2 eV or, if that minimum is no hop away, by a way no higher than its lowest hop. Values are for the settled form unless they say otherwise. Only forms with the H on metal were searched, and a hydroxyl beside trapped electrons may lie lower. Further electrons count as the defect's if a metal within 4.2 Å of the H has a good share of them, so their trap may be a new bond beside it. Some starts at −1 moved metals or an O by 1 to 3 Å to make room for one, and how fast such a form arises is unknown. The learned potential followed up only the first round of those starts, and only where that gave a new or lower form. A formation energy has the Fermi level at the conduction edge, counts O from ½O₂ and H from ½H₂ at rest, and has Kumagai and Oba's correction for a charge's images. A level (q/q′) is the Fermi level at which those charges tie. Levels are counted from the same method's conduction edge in the perfect cell, with its atoms at rest, so a negative one is in the gap and a positive one in the band. That edge is at Γ, from a 2×2×2 mesh. Electrons that spread over more than a quarter of the atoms are the band's, and give no value. Atoms' shares and charges, lengths and harmonic wavenumbers are r²SCAN's. A free energy adds the ideal gas and three modes for each atom that comes or goes, and no other change in the film's vibrations or edges. To see whether the glass itself had relaxed, each full shell's form was undone, with any missing O put back in the best of up to 25 holes. A form one hop away wasn't, and may include such a gain. It's the end of one of the lowest few hops, and others may end lower. In, Ga and Zn count as bonded to O within 2.65, 2.35 and 2.5 Å, and to H within 2.45, 2.2 and 2.25. A bond to O is broken or made if it passes that by 0.15 Å on both sides. Coordinates are in Å from the O, the vacant site, the H or the middle of two H.", "film's_making": "The film is modelled by 8 cubic, periodic and stoichiometric cells of 174 atoms, with no surface and no hydrogen of their own. A learned potential cooled each from a melt, at 10 K/ps from 1,900 to 700 K, at no pressure. r²SCAN relaxed the cells to zero pressure, though a cube keeps a shear stress of about 1 GPa, and aged them: it put a vacancy (neutral, and +2) or a proton at each O, or a hydride beside each metal atom, relaxed, undid that and relaxed again, and kept any form that was over 0.04 eV lower with no O–O or metal–metal bond. A wider search can still find lower ones. A sputtered or ALD film isn't made so, and its structure may differ.", "known_errors": "At 34 sites r²SCAN's search was repeated with twice the effort and another seed. Of their 60 forms, 49 kept their energy within 0.05 eV. Seven came out lower, by up to 0.4 eV (about 30% of r²SCAN's gap), and four higher, by up to 0.75. Forms in five compositions were relaxed again in cells eight times as large, in r²SCAN at the lower cutoff and with no new search. Some bare vacancies then gave their electrons to the band, and fell by 0.4 to 1.5 eV (30% of r²SCAN's gap or more), so the small cell can hold forms that a film wouldn't. They were all three neutral ones whose filled level lay within 0.3 eV of the conduction edge, three of 13 from there to 0.7, and seven of nine at +1 within 0.6, but none of 13 deeper forms. With electrons kept at the defect, 39 levels moved by 0.05 eV (root mean square; 4% of that gap), and 81 formation energies by 0.06, but 20 others, in which more than five atoms move over 0.5 Å, by 0.18 (15%). At the same structures, 16 r²SCAN levels differed in VASP by 0.04 eV, and 40 formation energies by 0.07 (root mean squares; 3 and 5% of the gap). From each method's conduction edge, 29 levels lay on average 0.57 eV higher in r²SCAN than in the RPA with G₀W₀'s edge, and 0.40 higher in HSE06 (19 and 14% of G₀W₀'s gap). DD-PBE0's and HISS's differed from the RPA's by 2 and 5% of it (root mean squares), though their gaps are 17% wider. Those tests were made before starts that rearrange the film were added at −1. With about twice the starts, that form's energy then stayed within 0.05 eV at 11 of 16 sites, fell at two, by up to 0.7 eV (about half of r²SCAN's gap), and rose at three, by up to 0.5. In cells eight times as large, 20 forms with two electrons trapped beside one H were relaxed again too. Five of the nine whose filled level lay over r²SCAN's conduction edge or within 0.3 eV of it gave them to the band, but none of 11 deeper ones. With their electrons kept, their levels moved by 0.05 eV (root mean square; 3% of r²SCAN's gap). ", "lab_check": "We found no measured thermodynamic level or formation energy of this defect in an amorphous film, so those and their trends with composition are unchecked. In crystalline ZnO, r²SCAN makes H on an O site a shallow donor, as is observed. Five of hydrogen's harmonic wavenumbers in crystalline ZnO and In₂O₃ were 5.3% from measured ones in r²SCAN (root mean square, with the stretches' anharmonicity taken out), which just misses our bar of 5%. This defect's two were 8% low and 5% high. HSE06's gap of amorphous InGaZnO₄ is 21% under measured ones, and DD-PBE0's and HISS's are 8 to 9% over.", "cell": {"atoms": "Ga60 Zn12 O102", "side_Å": 12.8, "film's_density_g/cm³": 5.2}, "site": "cell 8, site 161 (Ga2Zn), an O that was chosen at random, apart from its cell's others", "that_O_in_the_perfect_film": {"its_metals_(and_how_many_O_each_has)": "Ga at 1.84 Å (4 O), Ga at 1.86 Å (4 O), Zn at 2.03 Å (4 O)", "Bader_charge_e": -1.32, "electron's_potential_energy_over_the_mean_at_O_eV": 0.01, "atoms_within_3.5_Å_xyz": "O 0.00 0.00 0.00; Ga 0.74 1.33 1.04; Ga 1.15 -1.46 0.16; Zn -1.77 -0.39 -0.92; O 0.47 0.65 2.77; O -0.26 2.81 0.65; O 1.02 -2.31 -1.46; O -1.75 -2.32 -0.41; Ga -0.08 -1.18 2.76; O 0.80 -2.36 1.69; O 2.86 -0.93 0.40; O 2.42 1.78 0.44; O -1.24 0.23 -2.78; O -1.79 -1.44 2.19; Ga 0.31 1.15 -3.08; O 1.85 0.18 -2.84"}, "cell's_gap_eV": {"r²SCAN": 2.38, "HSE06": 3.63, "DD-PBE0": 4.95, "HISS": 4.63, "HSE06, relaxed": 3.66}, "calculated_static_permittivity_in_the_correction": 11.0, "charges": [{"charge": "+1", "starting_structures": "29", "hydrogen_is": "H on metal", "hydrogen": [{"nearest_O_Å": 2.654, "its_metals": "Ga at 1.70 Å (3 O), Ga at 1.74 Å (3 O)", "Bader_charge_e": -0.49}], "from_the_chosen_site_Å": 0.45, "film's_change": {"furthest_move": "Ga by 0.79 Å", "move_over_0.5_Å": "1 Ga, 1 O and 1 Zn", "bonds_broken": "1 Ga–O", "bonds_made": "1 Zn–O"}, "atoms_within_3.5_Å_xyz": "H 0.00 0.00 0.00; Ga 0.94 -1.42 0.04; Ga 0.51 1.39 0.92; O 0.11 0.66 2.57; O -0.68 2.64 0.29; O 0.63 -2.18 -1.59; O 2.62 -0.87 0.27; O 2.12 1.80 0.20; O 0.48 -2.32 1.51; Ga -0.45 -1.19 2.58; Zn -2.73 -0.54 -1.30; O -2.14 -2.22 -0.63; O -2.13 -1.41 1.96; O 1.36 0.20 -3.09; O -1.79 0.26 -2.94; Ga 3.37 0.62 -0.65", "H's_wavenumbers_cm⁻¹": [1571, 1121, 713], "formation_energy_eV": {"r²SCAN": 4.14, "HSE06": 4.27, "DD-PBE0": 4.87, "HISS": 4.94, "HSE06, relaxed": 4.29}, "of_which_the_images'_correction_in_r²SCAN_eV": 0.12, "a_lower_form_one_hop_away": {"hop": "from H on metal to a hydroxyl", "barrier_in_r²SCAN_eV": 1.62, "formation_energy_eV": {"r²SCAN": 3.93, "HSE06": 3.99, "DD-PBE0": 4.61, "HISS": 4.69, "HSE06, relaxed": 4.01}}, "to_add_for_a_free_energy_eV": {"for its O, against 0.2 bar of O₂": {"100 °C": -0.39}, "for its H, against 0.05 bar of H₂": {"100 °C": 0.33}, "note": "Those two gases can't be in equilibrium together. In H₂, water sets a far lower potential for O, which wasn't calculated."}}, {"charge": "0", "starting_structures": "11, of which 2 gave electrons to the conduction band and 2 trapped their charge elsewhere in the film", "hydrogen_is": "H on metal", "hydrogen": [{"nearest_O_Å": 2.547, "its_metals": "Zn at 1.73 Å (3 O), Ga at 1.81 Å (3 O)", "Bader_charge_e": -0.4}], "trapped_electrons": {"of_the_highest_filled_level": "Ga with 3 O has 21% (and gains 0.41 e), Ga with 3 O has 12% (and gains 0.42 e)", "closest_of_those_metals": "Ga–Ga at 2.62 Å, against 2.95 in the perfect film"}, "from_the_chosen_site_Å": 0.76, "film's_change": {"furthest_move": "Ga by 0.77 Å", "move_over_0.5_Å": "1 Ga and 1 O", "bonds_broken": "1 Ga–O", "bonds_made": "1 Zn–O"}, "trapped_electrons'_Kohn–Sham_level_eV": {"r²SCAN": -0.68, "HSE06": -1.4, "DD-PBE0": -2.57, "HISS": -2.09, "HSE06, relaxed": -1.3}, "formation_energy_eV": {"r²SCAN": 4.96, "HSE06": 4.92, "DD-PBE0": 5.04, "HISS": 5.35, "HSE06, relaxed": 4.92}}, {"charge": "−1", "starting_structures": "58, of which 12 gave electrons to the conduction band, 1 trapped their charge elsewhere in the film and 2 went to another place or bonding", "hydrogen_is": "H on metal", "hydrogen": [{"nearest_O_Å": 2.562, "its_metals": "Ga at 1.62 Å (3 O), Zn at 1.79 Å (3 O)", "Bader_charge_e": -0.45}], "trapped_electrons": {"of_the_highest_filled_level": "Ga with 3 O has 21% (and gains 0.66 e), Ga with 3 O has 19% (and gains 0.58 e)", "closest_of_those_metals": "Ga–Ga at 2.39 Å, against 2.95 in the perfect film"}, "from_the_chosen_site_Å": 2.24, "film's_change": {"furthest_move": "Ga by 1.31 Å", "move_over_0.5_Å": "1 Ga and 1 O", "bonds_broken": "2 Ga–O", "bonds_made": "1 Zn–O"}, "atoms_within_3.5_Å_xyz": "H 0.00 0.00 0.00; Ga 0.10 1.60 0.23; Zn -0.04 -1.21 -1.33; O -1.75 -0.43 -1.82; O 1.94 1.78 0.25; O -0.77 1.92 1.82; O -0.73 2.51 -1.17; O 0.37 -2.20 1.93; Ga 3.00 0.28 0.62; O 0.36 -2.98 -0.68; O -2.09 -0.89 2.10; Ga -1.96 1.41 -2.00; O 0.78 -0.48 -3.04; Ga -2.19 0.93 2.44", "H's_wavenumbers_cm⁻¹": [1786, 834, 662], "trapped_electrons'_Kohn–Sham_level_eV": {"r²SCAN": -1.52, "HSE06": -2.34, "DD-PBE0": -3.53, "HISS": -3.07, "HSE06, relaxed": -2.27}, "formation_energy_eV": {"r²SCAN": 4.09, "HSE06": 3.72, "DD-PBE0": 3.27, "HISS": 3.65, "HSE06, relaxed": 3.71}, "of_which_the_images'_correction_in_r²SCAN_eV": 0.11, "to_add_for_a_free_energy_eV": {"for its O, against 0.2 bar of O₂": {"100 °C": -0.39}, "for its H, against 0.05 bar of H₂": {"100 °C": 0.32}, "note": "Those two gases can't be in equilibrium together. In H₂, water sets a far lower potential for O, which wasn't calculated."}}], "level_(+1/−1)_from_the_conduction_edge_eV": {"r²SCAN": -0.02, "HSE06": -0.27, "DD-PBE0": -0.8, "HISS": -0.64, "HSE06, relaxed": -0.29}, "that_level_with_the_lower_forms_one_hop_away_eV": {"r²SCAN": 0.08, "HSE06": -0.13, "DD-PBE0": -0.67, "HISS": -0.52, "HSE06, relaxed": -0.15}, "stable_charge_at_the_conduction_edge,_before_any_hop": {"r²SCAN": "−1", "HSE06": "−1", "DD-PBE0": "−1", "HISS": "−1", "HSE06, relaxed": "−1"}, "those_methods_agree_on_it": true, "formation_energy_of_this_site's_vacancy_with_no_H,_before_any_settling_elsewhere,_by_charge_eV": {"+2": {"r²SCAN": 5.02, "HSE06": 5.36, "DD-PBE0": 6.53, "HISS": 6.48, "HSE06, relaxed": 5.38}, "0": {"r²SCAN": 3.8, "HSE06": 3.62, "DD-PBE0": 3.71, "HISS": 3.98, "HSE06, relaxed": 3.61}}, "energy_of_filling_it_from_H₂,_for_each_H,_with_electrons_at_the_conduction_edge_eV": {"from charge 0 to +1": {"r²SCAN": 0.34, "HSE06": 0.66, "DD-PBE0": 1.16, "HISS": 0.96, "HSE06, relaxed": 0.68}, "from charge +2 to +1": {"r²SCAN": -0.88, "HSE06": -1.09, "DD-PBE0": -1.66, "HISS": -1.55, "HSE06, relaxed": -1.09}}, "repeats": [{"method": "Exact exchange with RPA correlation in our DFT code, on r²SCAN's orbitals, with a screening cutoff of 200 eV and at the same k-point and structures. The program warns of so coarse a mesh, but in one InGaZnO₄ cell a 2×2×2 one moved a level and two barriers by under 0.01 eV (about 1% of a barrier). The gap and the edge are G₀W₀'s, on r²SCAN, with a 2×2×2 mesh and a screening cutoff of 100 eV, and the images' correction is r²SCAN's.", "cell's_gap_eV": 4.37, "level_(+1/−1)_from_the_conduction_edge_eV": -0.73}], "notes": ["In r²SCAN, the other charge is the stable one after that hop."], "note_on_the_runs": "A run of rough relaxations has up to four, with the time of all and the steps of the longest.", "run_times": ["rough r²SCAN relaxations of a search, in our DFT code, 36 runs (174 atoms): 65 to 1,512 s each on 4 vCPUs (AMD EPYC, Intel Xeon).", "relaxations with a learned potential, and not DFT, 2 runs (174 atoms): 6 to 7 s each on one shared H100.", "r²SCAN relaxation and single point, in our DFT code, 3 runs (174 atoms): 13 to 19 s each on one H100.", "single points in HSE06, DD-PBE0, HISS, with the search for lower states, in our DFT code, 4 runs (174 atoms): 38 to 174 s each on one H100.", "HSE06 relaxation and single point, in our DFT code, 4 runs (174 atoms): 22 to 62 s each on one H100.", "r²SCAN force constants by finite differences, in our DFT code, 3 runs (174 atoms): 243 to 358 s each on 8 vCPUs (AMD EPYC, AMD EPYC 9755).", "rough r²SCAN relaxations of a search, in our DFT code, 2 runs (174 atoms): 11 to 14 s each on one H100.", "r²SCAN relaxation and single point, in our DFT code, 2 runs (174 atoms): 141 to 419 s each on 8 vCPUs (AMD EPYC).", "the molecule O₂ in each method, in our DFT code (2 atoms): 44 s on one H200.", "the molecule H₂ in each method, in our DFT code (2 atoms): 41 s on one H200.", "single point with r²SCAN, then GW, in our DFT code (174 atoms): 39 s on one H100.", "single point with r²SCAN, then the RPA, in our DFT code, 2 runs (174 atoms): 87 to 89 s each on one H100.", "single points in r²SCAN, HSE06, DD-PBE0, HISS, with the search for lower states, in our DFT code (174 atoms): 127 s on one H100.", "single points in HSE06, with the search for lower states, in our DFT code (174 atoms): 49 s on one H100."]}